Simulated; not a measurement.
{"formula": "Zn3Ga6Sn", "space_group": "Cmc2_1", "property": "plasma frequency and Fermi velocity", "method": {"name": "r²SCAN", "program": "The DFT code and BoltzTraP2 26.3.1", "known_error": "In our tests on 28 metals, its plasma frequencies missed the measured ones by 13% in the median and were mostly too high, most of all in the magnets Fe and FeSn, at 1.7 and 2.6 times the measured."}, "notes": ["BoltzTraP2 interpolated the bands from 4554 irreducible k-points. The sums over the Fermi surface are at 300 K, without spin–orbit coupling. The plasma frequency is Drude's, unscreened. All electrons are taken to have one mean free path λ, which isn't calculated. Correlations that make electrons heavier are left out.", "The remaining notes are on the crystal's structure and ground state.", "r²SCAN puts grey tin, the reference for Sn, about 0.1 eV per atom too far below white tin, the metal (against the real difference in Mehl et al., arXiv:2010.07168). So a metal's formation energy can be about 0.1 eV too high for each Sn atom, as our fit to measured intermetallics also finds, with a wide scatter. That changes its energy above the hull only where elemental Sn is a competing phase."], "caution": "The crystal's structure or ground state is in some doubt; see the notes after the results.", "values": {"plasma_frequency_eV": 5.56, "rms_fermi_velocity_1e5_m_per_s": 8.37, "resistivity_times_mean_free_path_1e-16_ohm_m2": 14.3, "lowest_plasma_frequency_eV": 4.48, "highest_plasma_frequency_eV": 6.56, "resistivity_times_mean_free_path_along_best_axis_1e-16_ohm_m2": 10.4, "resistivity_times_mean_free_path_along_worst_axis_1e-16_ohm_m2": 20.7}, "structure": {"cell": {"a": 7.666, "b": 12.21, "c": 8.002}, "sites": [["Zn", "4a", 0, -0.0101, 0], ["Zn", "8b", 0.1813, 0.407, 0.0532], ["Ga", "4a", 0, 0.2145, 0.0438], ["Ga", "4a", 0, 0.4707, 0.3294], ["Ga", "8b", 0.1895, 0.0623, 0.2448], ["Ga", "8b", 0.2397, 0.2282, 0.8014], ["Sn", "4a", 0, 0.2866, 0.5528]], "relaxed_in": "r²SCAN", "starting_structure": "a calculated one from the Alexandria database"}, "ground_state": {"method": "r²SCAN", "program": "dft", "energy_above_hull_meV_per_atom": 112, "magnetic_order": "none"}, "notes_on_the_results": {"notes": ["The plasma frequency is 6.56 eV along a, 5.44 along c and 4.48 along b, with a root mean square of 5.56. On their own k-mesh, these sums have 0.32 states per eV and atom at the Fermi level.", "The resistivity times λ is 10.4 × 10⁻¹⁶ Ω m² along a, 15.2 along c and 20.7 along b, with a harmonic mean of 14.3.", "The remaining notes are on the crystal's structure and ground state.", "The crystal's relaxation moved far from the starting structure."]}, "run_times": {"this_property": ["r²SCAN single point with band energies, 14 runs (20 atoms, 128 k-points): from 35 s (bands at 46 k-points) to 6.8 min (bands at 1,518 k-points) on 16 vCPUs (Intel Xeon), summing to 47 min.", "BoltzTraP2, band interpolation and Boltzmann transport, 5 runs (20 atoms, 9 bands): from 6 s (46 irreducible k-points) to 21 s (270 irreducible k-points) on 4 vCPUs (AMD EPYC), summing to 64 s.", "BoltzTraP2, band interpolation and Boltzmann transport (20 atoms, 9 bands, 4,554 irreducible k-points): 66 s on 32 vCPUs (AMD EPYC).", "Together these used 13 vCPU-hours."]}}